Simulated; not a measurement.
{"formula": "Li3MnFeO6", "space_group": "C2", "property": "effective masses", "method": {"name": "r²SCAN+U without spin–orbit coupling or phonons, as the bare bands' conductivity masses, averaged over each edge's carriers at 300 K", "program": "The DFT code and BoltzTraP2 26.3.1"}, "notes": ["A carrier's mass is the harmonic mean over directions.", "The distance to the next band is the least at one k-point, among the states within 0.1 eV of the edge.", "A density-of-states mass is that of one band with both spins which would hold as many carriers.", "The moments are held in their order, which a real crystal may have lost at 300 K. Another order, even of nearly the same energy, can halve or double a heavy mass.", "These masses can depend strongly on the U, and with the same U two codes differed by a quarter in one of our tests. Real carriers in such a crystal may hop as small polarons, which are left out.", "Coordinates of k are in the reciprocal axes of the conventional cell.", "The remaining notes are on the crystal's structure and ground state.", "In our tests on oxides, the gap in r²SCAN with a U missed measured ones by 0.5 eV on average, and was about as often too wide as too narrow.", "r²SCAN+U can choose the wrong magnetic order, or give one to a crystal that really has none."], "caution": "Some of these results are doubtful; see the notes after them.", "structure": {"cell": {"a": 4.837, "b": 8.581, "c": 5, "beta": 107.56}, "sites": [["Li", "2a", 0, 0, 0], ["Li", "2a", 0, 0.3197, 0], ["Li", "2b", 0, 0.1655, 0.5], ["Mn", "2b", 0, 0.5011, 0.5], ["Fe", "2b", 0, 0.8283, 0.5], ["O", "4c", 0.2169, 0.6677, 0.7126], ["O", "4c", 0.2423, 0.9775, 0.7188], ["O", "4c", 0.2509, 0.8494, 0.2833]], "relaxed_in": "r²SCAN+U (U = 1.7 eV on Mn and 2.5 eV on Fe)", "starting_structure": "a calculated one from the Open Quantum Materials Database"}, "values": {"electron_mass_mₑ": 3.5, "electron_masses_by_direction_mₑ": {"at 4° from [10−1]": 2.5, "at 6° from [101]": 3.3, "along b": 6.3}, "electron_density_of_states_mass_mₑ": 4.3, "effective_density_of_conduction_states_at_300_K_per_cm3": 2.3e+20, "conduction_bottom_at": "near k = (0.39, 0, −0.29)", "distance_to_the_next_conduction_band_of_its_spin_eV": 0.01, "distance_to_the_conduction_bottom_of_the_other_spin_eV": 0.46, "hole_mass_mₑ": 3.5, "hole_masses_by_direction_mₑ": {"at 4° from [10−1]": 2.7, "along b": 3.5, "at 6° from [101]": 5.1}, "hole_density_of_states_mass_mₑ": 3.6, "effective_density_of_valence_states_at_300_K_per_cm3": 1.7e+20, "valence_top_at": "near k = (0.32, 1, −0.13)", "distance_to_the_next_valence_band_of_its_spin_eV": 0.06, "distance_to_the_valence_top_of_the_other_spin_eV": 0.25}, "ground_state": {"method": "r²SCAN+U", "program": "dft", "energy_above_hull_meV_per_atom": 68, "magnetic_order": "ferrimagnetic"}, "notes_on_the_results": {"notes": ["The gap of these bands, 1.56 eV, is well under HSE06's, 2.70, but HSE06 can overstate the gaps of such compounds, so either may be the nearer."], "on_the_method": {"known_error": "We have no test on magnets or on bands as narrow as its electrons' and holes', whose masses depend strongly on the functional and the U, and whose real carriers often hop as small polarons."}}, "run_times": {"this_property": ["r²SCAN+U single point with band energies, 6 runs (11 atoms, 8×8×8 k-mesh, spin-polarised): from 8 s (bands at 2 k-points) to 40 s (bands at 320 k-points) on 16 vCPUs, summing to 2.9 min.", "BoltzTraP2, band interpolation and Boltzmann transport (11 atoms, 9 bands, 651 irreducible k-points): 11 s on 4 vCPUs (AMD EPYC).", "Together these used 46 vCPU-minutes."]}}